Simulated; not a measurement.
{"formula": "Ti3TaC2", "space_group": "R-3m", "property": "plasma frequency and Fermi velocity", "method": {"name": "r²SCAN", "program": "The DFT code and BoltzTraP2 26.3.1", "known_error": "In our tests on 28 metals, its plasma frequencies missed the measured ones by 13% in the median and were mostly too high, most of all in the magnets Fe and FeSn, at 1.7 and 2.6 times the measured."}, "notes": ["BoltzTraP2 interpolated the bands from 344 irreducible k-points. The sums over the Fermi surface are at 300 K, without spin–orbit coupling. The plasma frequency is Drude's, unscreened. All electrons are taken to have one mean free path λ, which isn't calculated. Correlations that make electrons heavier are left out."], "structure": {"cell": {"a": 6.19, "c": 14.503}, "sites": [["Ti", "18h", 0.1644, 0.8356, 0.0796], ["Ta", "6c", 0, 0, 0.2544], ["C", "3a", 0, 0, 0], ["C", "9e", 0.5, 0, 0]], "relaxed_in": "r²SCAN", "starting_structure": "a calculated one from the Alexandria database"}, "values": {"plasma_frequency_eV": 3.75, "rms_fermi_velocity_1e5_m_per_s": 3.08, "resistivity_times_mean_free_path_1e-16_ohm_m2": 12.0, "lowest_plasma_frequency_eV": 3.66, "highest_plasma_frequency_eV": 3.94, "resistivity_times_mean_free_path_along_best_axis_1e-16_ohm_m2": 10.3, "resistivity_times_mean_free_path_along_worst_axis_1e-16_ohm_m2": 13.1}, "ground_state": {"method": "r²SCAN", "program": "dft", "energy_above_hull_meV_per_atom": 62, "magnetic_order": "none"}, "notes_on_the_results": {"notes": ["The plasma frequency is 3.66 eV in the ab plane and 3.94 along c, with a root mean square of 3.75.", "The resistivity times λ is 13.1 × 10⁻¹⁶ Ω m² in the ab plane and 10.3 along c, with a harmonic mean of 12.0."]}, "run_times": {"this_property": ["r²SCAN single point with band energies (12 atoms, 7×7×7 k-mesh, bands at 65 k-points): 15 s on 4 vCPUs (AMD EPYC).", "r²SCAN single point with band energies, 4 runs (12 atoms, 7×7×7 k-mesh): from 9 s (bands at 146 k-points) to 14 s (bands at 344 k-points) on 16 vCPUs (AMD EPYC), summing to 45 s.", "BoltzTraP2, band interpolation and Boltzmann transport, 3 runs (12 atoms): from 4 s (5 bands, 65 irreducible k-points) to 4 s (6 bands, 344 irreducible k-points) on 4 vCPUs (Intel Xeon), summing to 12 s.", "Together these used 14 vCPU-minutes."]}}